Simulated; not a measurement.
{"formula": "CuMoTeO6", "space_group": "P2_12_12", "property": "magnetic ground state among collinear orders", "method": {"name": "r²SCAN+U+rVV10 (U = 3 eV on Cu and 2.7 eV on Mo)", "program": "dft", "known_error": "It can choose the wrong order, or give one to a crystal that really has none, and on three antiferromagnets of divalent Cu in our tests, r²SCAN with a U made the strongest coupling 1.3 to 1.9 times the measured one. Its competing phases and elements may have used one too. Put on one zero, their energies agreed within 0.13 meV per atom in nine of ten, but about one magnetic run in fifty ended in another state."}, "notes": ["The moments are spins alone, and a site's is that within a sphere whose radius is about 0.4 of its atom's shortest bond.", "A label such as O2 counts that element's sites, in the structure's order.", "The values with spin–orbit coupling rest on a further run, with no atom moved and the spins started along c. All the others leave it out.", "In our tests on ten oxides and oxychlorides of divalent Cu, the gap in r²SCAN with a U missed measured ones by 0.4 eV on average, and was from 1.0 too narrow to 0.4 too wide."], "caution": "Some of these results are doubtful; see the notes after them.", "structure": {"cell": {"a": 4.909, "b": 5.383, "c": 8.714}, "sites": [["Cu", "2a", 0, 0, 0.0293], ["Mo", "2b", 0, 0.5, 0.6964], ["Te", "2b", 0, 0.5, 0.2481], ["O", "4c", 0.1415, 0.2856, 0.576], ["O", "4c", 0.2158, 0.1641, 0.2022], ["O", "4c", 0.2512, 0.1571, 0.8868]], "relaxed_in": "r²SCAN+U+rVV10 (U = 3 eV on Cu and 2.7 eV on Mo)", "starting_structure": "a calculated one from the Open Quantum Materials Database"}, "values": {"magnetic_order": "ferromagnetic", "kind_of_order_is_decided_in_this_method": false, "net_moment_μB_per_formula_unit": 1.0, "magnetisation_T": 0.1, "site_moments_μB": {"Cu": 0.74, "O2": 0.04, "O3": 0.06}, "with_spin_orbit": {"sizes_of_spin_moments_μB": {"Cu": 0.74}, "net_spin_moment_μB_per_formula_unit": 1.0}, "without_it_on_the_same_k_points": {"sizes_of_spin_moments_μB": {"Cu": 0.74}, "net_spin_moment_μB_per_formula_unit": 1.0}, "list_of_orders": [{"order": "spins opposed in none of the Cu–Cu pairs at 3.68 Å, none at 4.91 Å and all at 8.71 Å", "energy_meV_per_magnetic_atom": 0.0}, {"order": "parallel spins", "energy_meV_per_magnetic_atom": 0}, {"order": "spins opposed in 1/4 of the Cu–Cu pairs at 3.68 Å, half at 4.91 Å and all at 8.71 Å", "energy_meV_per_magnetic_atom": 0.9}, {"order": "spins opposed in half of the Cu–Cu pairs at 3.68 Å, none at 4.91 Å and all at 8.71 Å", "energy_meV_per_magnetic_atom": 1.4}, {"order": "spins opposed in all of the Cu–Cu pairs at 3.68 Å, none at 4.91 Å and all at 8.71 Å", "energy_meV_per_magnetic_atom": 2.5}]}, "ground_state": {"method": "r²SCAN+U+rVV10", "program": "dft", "energy_above_hull_meV_per_atom": 22}, "notes_on_the_results": {"notes": ["By their coarse meshes of k-points, the list's energies can be several meV off.", "The magnetic order is undecided, since the lowest states are too close to rank with confidence. One of them has opposed spins and no net moment, and the values are for another.", "This is the lowest state found from 12 collinear starts. The list's distances and energies, per Cu, are from rougher runs with fewer k-points, on the structure relaxed from parallel spins. With the full k-points, and relaxed only where that promised a gain, the best other state lies within 0.1 meV per Cu of it. The gap depends on the order: in r²SCAN+U+rVV10 and on the same k-points, another state, with opposed spins and no net moment, has a gap that is 0.06 eV wider. In the rougher runs, an opposed order at +1.4 meV per Cu has a gap in r²SCAN+U+rVV10 that is 0.16 eV wider than parallel spins'. The list leaves out further states, from +1.4 up.", "The electrons with a U may settle in several states, and this is the lowest that a search found in this cell."]}}